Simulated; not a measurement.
{"formula": "LiInS2", "space_group": "Pna2_1", "property": "the band gap in LAK, TASK, mTASK or HLE17, semilocal stand-ins for a hybrid", "method": {"name": "a meta-GGA made for gaps, starting from the crystal as relaxed in r²SCAN", "program": "VASP 6.6.1", "settings": {"functional": "mTASK"}, "run_in": "mTASK", "in_general": "Each meta-GGA is self-consistent on the ground state's structure and magnetic order, without spin–orbit coupling. In our tests against measured gaps, mean errors for s–p semiconductors and wide-gap insulators were: TASK +0.1 and −0.5 eV, mTASK +0.4 and +0.5, LAK −0.2 and −2.4, HLE17 −0.3 and −1.7, and r²SCAN −0.6 and −2.5. All were low for oxides with empty d shells, and TASK averaged −0.7 in oxides and fluorides. VASP gives the levels, and our own scripts find the band edges. Any check in GPAW calls Libxc through a wrapper of our own for LAK and HLE17, and makes some of its PAW files afresh."}, "values": {"band_gap_in_mTASK_in_eV": 4.23, "excess_of_the_least_direct_gap_over_the_band_gap_in_mTASK_in_eV": 0}, "structure": {"cell": {"a": 6.934, "b": 8.095, "c": 6.527}, "sites": [["Li", "4a", 0.0852, 0.1242, 0], ["In", "4a", 0.0812, 0.6256, 0.0019], ["S", "4a", 0.081, 0.6279, 0.3818], ["S", "4a", 0.083, 0.1231, 0.3751]], "relaxed_in": "r²SCAN", "starting_structure": "a measured one from the Crystallography Open Database"}, "notes_on_the_results": {"notes": ["Band gap in mTASK, by VASP, on the structure that r²SCAN gave: 4.23 eV, direct, at Γ.", "Band gap in r²SCAN itself, by our DFT code in the ground state: 2.76 eV, direct, at Γ."]}, "run_times": {"this_calculation": ["VASP, mTASK ground state and band-edge search (16 atoms, 36 k-points): 16 min on 16 vCPUs (Intel Xeon)."]}}